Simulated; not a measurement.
{"formula": "NaI3O8", "space_group": "P-4", "property": "point defect", "of": {"defect": "N on O's site", "site": ["O", "4h", 0.0891, 0.7343, 0.1412]}, "method": {"name": "HSE06 supercell at one k-point, with the atoms held where r²SCAN left them after a search in PBEsol, and corrected for its size", "program": "VASP 6.6.1, with our DFT code for the band gap and the permittivities, and pydefect 0.10.1 for the correction"}, "notes": ["The remaining notes are on the crystal's structure and ground state.", "The gap in r²SCAN is typically 20 to 30% too narrow, by our tests."], "caution": "Some of these results are doubtful; see the notes after them.", "values": {"host_band_gap_eV": 4.65, "stable_charges": [3, 2, -1], "further_charges_may_be_stable": true, "transition_levels": [{"charges": "+3/+2", "above_valence_band_eV": 1.44, "below_conduction_band_eV": 3.21}, {"charges": "+2/-1", "above_valence_band_eV": 1.97, "below_conduction_band_eV": 2.68}]}, "structure": {"cell": {"a": 8.15, "c": 5.766}, "sites": [["Na", "1a", 0, 0, 0], ["Na", "1c", 0.5, 0.5, 0], ["I", "2g", 0, 0.5, 0.1059], ["I", "4h", 0.23, 0.2482, 0.613], ["O", "4h", 0.0133, 0.2257, 0.6583], ["O", "4h", 0.0891, 0.7343, 0.1412], ["O", "4h", 0.1675, 0.4472, 0.3017], ["O", "4h", 0.2682, 0.4272, 0.7873]], "relaxed_in": "r²SCAN", "starting_structure": "a calculated one from the Materials Project"}, "ground_state": {"method": "r²SCAN", "program": "our DFT code", "energy_above_hull_meV_per_atom": 0, "magnetic_order": "none"}, "notes_on_the_results": {"notes": ["Charges from +3 to −1 were calculated, in a supercell of 48 atoms whose images lie 10.0 Å apart. There, at one mean-value k-point, away from Γ, VASP relaxed 20 defect structures with PBEsol, and then, with r²SCAN, the best at each charge that the defect held. A relaxation stops, often at its first step in the second functional, once it is predicted to gain under 4 meV more in the first or 8 meV in the second, and that gain is counted. One that runs out of steps may have up to 50 meV left. The size correction (after Kumagai and Oba) uses a static permittivity of 7.1 to 17.6 by axis. Of three sites it is on the one that is lowest at a charge of −1, by 0.01 and 0.24 eV in PBEsol. Its other charges were started only there, and on another site its levels may differ. Of the four sites that O has, only three were calculated.", "VASP then ran HSE06 on six of the defect's structures and on the perfect cell, with the atoms held. Those are the states that were stable in r²SCAN or might become so, and the hybrid hasn't tested any other charge. The valence-band top is the perfect cell's highest level, moved by r²SCAN's step from its k-point to the true top, and the gap of 4.6 eV is HSE06's by our DFT code. These values leave out spin–orbit coupling, which narrows the ground state's gap by 0.09 eV.", "As the Fermi level rises through the gap, the defect's charge goes from +3 to +2, then −1. (+3/+2) lies 1.44 eV above the valence-band top and 3.21 eV below the conduction-band bottom. (+2/−1) lies 1.97 eV above the valence-band top and 2.68 eV below the conduction-band bottom. It takes more than one electron at once (negative U), and there the charge +1 lies 0.87 eV higher and 0 lies 0.40 eV higher.", "Counting from the valence-band top, the study from r²SCAN's energies, in the same gap, has (+3/+2) at 1.68 eV; (+2/−1) at 1.95 eV.", "At a charge of −1, it has 2 I at 1.93 Å and 1 Na at 2.42 Å, where O had 2 I at 1.94 to 2.05 Å and 1 Na at 2.43 Å. At a charge of +2, with one unpaired electron and 89% of the atoms' spin on one N and one O, it has 1 O at 1.16 Å, where O had 2 I at 1.94 to 2.05 Å and 1 Na at 2.43 Å (of which 1 Na is now 2.97 Å away and 2 I are now 2.77 to 2.95 Å away), and lies 1.2 Å off the site, and one I atom has moved 1.3 Å away from the defect's site. At a charge of +3, it has 1 O at 1.14 Å, where O had 2 I at 1.94 to 2.05 Å and 1 Na at 2.43 Å (of which 1 Na is now 3.84 Å away and 2 I are now 2.47 to 3.29 Å away), and lies 1.9 Å off the site, and one I atom has moved 1.3 Å away from the defect's site.", "At a charge of +2, HSE06 leaves a force of 0.7 eV/Å, net of any in the perfect cell, on an atom, so that state might gain up to some tenths of an eV by relaxing.", "At a charge of −1 at least one starting structure didn't settle, or rearranged the whole cell, and is left out.", "No charge more positive than +3 was calculated, though it may reach one, so a level may be missing. Only the nearest neighbours are listed, so longer bonds may be left out.", "HSE06 often makes so wide a gap too narrow, by a few tenths of an eV or, in the widest, by over 2 eV, so levels may lie further from one edge or both than is given, and one just inside the true gap may be missed."], "on_the_method": {"known_error": "Only two deep acceptors' levels were checked, which were 0.06 and 0.13 eV deeper than measured."}}, "run_times": {"this_property": ["Our DFT code, r²SCAN single point (24 atoms, 24 k-points): 20 s on 4 vCPUs (Intel Xeon).", "Our DFT code, HSE06 single point with band energies (24 atoms, 16 k-points, bands at 2 k-points): 1.9 min on 16 vCPUs (AMD EPYC).", "Our DFT code, r²SCAN single point with band energies (24 atoms, 54 k-points, bands at 4 k-points): 25 s on 4 vCPUs (AMD EPYC).", "Our DFT code, r²SCAN DFPT Γ-point phonons, permittivity and Born charges with their ground state (24 atoms, 24 k-points, 96-point k-mesh for the field's response in a reduced basis): 22 min on 16 vCPUs (Intel Xeon).", "pydefect, finite-size charge corrections, 33 runs: 1 to 4 s each on 4 vCPUs, summing to 66 s.", "Its runs, timed or not, include those on the perfect crystal, and the semilocal search for the defect's structures."]}}